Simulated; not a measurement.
{"formula": "Tl5Sb2Br12", "space_group": "C2/m", "property": "magnetic ground state among collinear orders", "method": {"name": "r²SCAN+rVV10", "program": "dft", "known_error": "On insulators without a U in our tests, it told rightly whether a magnet has a net moment or is an antiferromagnet in 124 of 135, missed measured ordered moments by 0.4 μB on average, and gave an order to 9 of 22 that really have none. Its competing phases and elements may have used any of our builds. Put on one zero, their energies agreed within 0.13 meV per atom in nine of ten, but about one magnetic run in fifty ended in another state."}, "notes": ["The moments are spins alone, and a site's is that within a sphere whose radius is about 0.4 of its atom's shortest bond.", "A label such as Tl1 counts that element's sites, in the structure's order.", "The values with spin–orbit coupling rest on a further run, with no atom moved and the spins started along c. All the others leave it out."], "caution": "Some of these results are doubtful; see the notes after them.", "structure": {"cell": {"a": 18.304, "b": 8.11, "c": 9.592, "beta": 114.5}, "sites": [["Tl", "2a", 0, 0, 0], ["Tl", "4i", 0.2504, 0, 0.0259], ["Tl", "4i", 0.2987, 0, 0.6266], ["Sb", "4h", 0, 0.2595, 0.5], ["Br", "4i", -0.0257, 0, 0.6733], ["Br", "4i", 0.5046, 0, 0.2904], ["Br", "8j", 0.1239, 0.2543, 0.079], ["Br", "8j", 0.1652, 0.2571, 0.6635]], "relaxed_in": "r²SCAN+rVV10", "starting_structure": "a calculated one from the Alexandria database"}, "values": {"magnetic_order": "antiferromagnetic", "kind_of_order_is_decided_in_this_method": true, "net_moment_μB_per_formula_unit": 0.0, "site_moments_μB": {"Tl1": [0.21, -0.21], "Br3": [0.1, -0.1]}, "with_spin_orbit": {"sizes_of_spin_moments_μB": {"Tl": {"from": 0.0, "to": 0.21}}}, "without_it_on_the_same_k_points": {"sizes_of_spin_moments_μB": {"Tl": {"from": 0.0, "to": 0.21}}}, "list_of_orders": [{"order": "the ground state's order (spins opposed in all of the Tl1–Tl1 pairs at 8.13 Å, all at 9.58 Å and half at 9.99 Å)", "energy_meV_per_magnetic_atom": -2.1}, {"order": "spins opposed in none of the Tl1–Tl1 pairs at 8.13 Å, all at 9.58 Å and none at 9.99 Å", "energy_meV_per_magnetic_atom": -2.0}, {"order": "spins opposed in all of the Tl1–Tl1 pairs at 8.13 Å, none at 9.58 Å and half at 9.99 Å", "energy_meV_per_magnetic_atom": -1.7}, {"order": "spins opposed in none of the Tl1–Tl1 pairs at 8.13 Å, all at 9.58 Å and all at 9.99 Å", "energy_meV_per_magnetic_atom": -1.1}, {"order": "parallel spins", "energy_meV_per_magnetic_atom": 0}]}, "ground_state": {"method": "r²SCAN+rVV10", "program": "dft", "energy_above_hull_meV_per_atom": 85}, "notes_on_the_results": {"notes": ["By their coarse meshes of k-points, the list's energies can be several meV off.", "The crystal's relaxation moved far from the starting structure.", "Spins are parallel out to 2.92 Å, and opposed in all of the Br3–Br3 pairs at 5.42 Å and in all at 5.75 Å. The spins form (1 1 −1) layers 1.9 to 2.5 Å apart, three up and three down. With its spins parallel, the net moment is 0.99 μB per formula unit, which counts the spin outside the spheres too.", "This is the lowest state found from 11 collinear starts. The list's distances and energies, per magnetic atom, are from rougher runs with fewer k-points, on the structure relaxed from parallel spins. With the two compared states relaxed and with the full k-points, this state lies 2.7 meV per magnetic atom below parallel spins. The list leaves out further states, from 0.0 up. The atoms that count as magnetic here are 1/5 of the Tl and 1/6 of the Br.", "The ground state's band edges weren't searched for again with spin–orbit coupling, so its gap with that may be too wide.", "In r²SCAN+rVV10, a gap as narrow as this crystal's is often half the real one, or less."]}}